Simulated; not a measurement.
{"formula": "GeNb2Te4", "space_group": "P2_1/c", "property": "point defect", "of": {"defect": "O on Te's site", "site": ["Te", "4e", 0.3733, 0.7387, 0.1185]}, "method": {"name": "HSE06 supercell at one k-point, with the atoms held where r²SCAN+rVV10 left them after a search in PBEsol, and corrected for its size", "program": "VASP 6.6.1, with our DFT code for the band gap and the permittivities, and pydefect 0.10.1 for the correction", "known_error": "This sort of defect wasn't checked systematically, but donors' levels deeper than 0.1 eV were 0.3 eV from measured ones on average, and anion vacancies' 0.5 eV; those tests had no host whose gap r²SCAN closes."}, "notes": ["An electron that might trap itself beside it wasn't sought. Only the nearest neighbours are listed, so longer bonds may be left out."], "caution": "Some of these results are doubtful; see the notes after them.", "structure": {"cell": {"a": 6.483, "b": 7.947, "c": 15.053, "beta": 107.4}, "sites": [["Ge", "4e", 0.25, 0.1253, 0.2495], ["Nb", "4e", 0.144, 0.715, 0.7499], ["Nb", "4e", 0.3558, 0.0344, 0.7503], ["Te", "4e", 0.0564, 0.011, 0.3813], ["Te", "4e", 0.1266, 0.5112, 0.3819], ["Te", "4e", 0.3733, 0.7387, 0.1185], ["Te", "4e", 0.4447, 0.241, 0.1182]], "relaxed_in": "r²SCAN+rVV10", "starting_structure": "a calculated one from the Materials Project"}, "values": {"host_band_gap_eV": 0.24, "stable_charges": [0], "transition_levels": []}, "ground_state": {"method": "r²SCAN+rVV10", "program": "our DFT code", "energy_above_hull_meV_per_atom": 0, "magnetic_order": "none"}, "notes_on_the_results": {"notes": ["Charges from +2 to −2 were calculated, in a supercell of 56 atoms whose images lie 10.3 Å apart. There, at one mean-value k-point, away from Γ, VASP relaxed 18 defect structures with PBEsol, and then, with r²SCAN+rVV10, the best at each charge that the defect held. A relaxation stops, often at its first step in the second functional, once it is predicted to gain under 4 meV more in the first or 8 meV in the second, and that gain is counted. One that runs out of steps may have up to 50 meV left. The size correction (after Kumagai and Oba) uses a static permittivity of 10 to 24 by axis, from our DFT code's perturbation theory with r²SCAN. That functional gives this crystal a direct gap of only 0.33 eV, so the permittivity is a rough one, from a coarse k-mesh that avoids the points of high symmetry. Of three sites it is on the one that is lowest at a charge of 0, by 0.01 and 0.02 eV in PBEsol. Its other charges were started only there, and on another site its levels may differ. Of the four sites that Te has, only three were calculated.", "VASP then ran HSE06 on two of the defect's structures and on the perfect cell, with the atoms held. Those are the states that were stable in r²SCAN or might become so, and the hybrid hasn't tested any other charge. The valence-band top is the perfect cell's highest level, moved by r²SCAN's step from its k-point to the true top, and the gap of 0.2 eV is HSE06's by our DFT code. Spin–orbit coupling is left out, and may narrow that gap by up to a few tenths of an eV.", "The defect is neutral at every Fermi level, with no level found in the gap. No positive state was found to be stable in the gap (though the crossing (+1/0) lies only 0.17 eV inside the valence band). No negative state was found to be stable in the gap.", "Counting from the valence-band top, the study from r²SCAN+rVV10's energies, in the same gap, has no level in the gap.", "At a charge of 0, it has 3 Nb at 2.05 to 2.33 Å, 1 Ge at 2.49 Å and 1 Te at 3.13 Å, where Te had 1 Ge at 2.80 Å, 3 Nb at 2.83 to 2.97 Å and 1 Te at 3.32 Å, and lies 0.9 Å off the site.", "The remaining notes are on the crystal's structure and ground state.", "The ground state's band edges weren't searched for again with spin–orbit coupling, so its gap with that may be too wide.", "In r²SCAN+rVV10, a gap as narrow as this crystal's is often half the real one, or less."]}, "run_times": {"this_property": ["Our DFT code, r²SCAN single point, 2 runs (28 atoms): 11 s (18 k-points) and 24 s (60 k-points) on 16 vCPUs.", "Our DFT code, r²SCAN single point with band energies, 2 runs (28 atoms, 36 k-points): 84 s (bands at 14 k-points) and 2.0 min (bands at 92 k-points) on 4 vCPUs (Intel Xeon).", "Our DFT code, HSE06 single point with band energies, 2 runs (28 atoms, 16 k-points): 5.4 min (bands at 1 k-point) and 6.4 min (bands at 5 k-points) on 32 vCPUs (AMD EPYC).", "Our DFT code, HSE06 single point (28 atoms, 16 k-points): 6.3 min on 32 vCPUs (AMD EPYC).", "Our DFT code, r²SCAN single point with band energies (28 atoms, 30 k-points, bands at 4 k-points): 15 s on 16 vCPUs (AMD EPYC).", "Our DFT code, r²SCAN DFPT permittivity and Born charges with their ground state (28 atoms, 18 k-points): 22 min on 16 vCPUs (AMD EPYC).", "Our DFT code, r²SCAN DFPT Γ-point phonons with their ground state (28 atoms, 18 k-points): 3.6 h on 16 vCPUs (AMD EPYC).", "pydefect, finite-size charge corrections, 14 runs: 2 to 3 s each on 4 vCPUs (AMD EPYC), summing to 31 s.", "Its runs, timed or not, include those on the perfect crystal, and the semilocal search for the defect's structures."]}}